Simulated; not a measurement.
{"formula": "BiAl2Se4", "space_group": "P4/nnc", "property": "point defect", "of": {"defect": "S on Se's site"}, "method": {"name": "r²SCAN+rVV10 supercell at one k-point, searched from several starting structures in PBEsol, corrected for its size, and set against HSE06's band edges", "program": "VASP 6.6.1, with our DFT code for the band edges and the permittivity, and pydefect 0.10.1 for the correction", "known_error": "This sort of defect wasn't checked systematically, but donors' levels deeper than 0.1 eV were 0.4 eV from measured ones on average, and anion vacancies' 0.6 eV, and localised holes were up to 0.8 eV too deep; formation energies were 0.5 eV off for Schottky and Frenkel pairs, nearly all in halides, and a like calculation of neutral oxygen vacancies was 0.8 eV off."}, "notes": ["Charges from +2 to −2 were calculated, in a supercell of 56 atoms whose images lie 11.0 Å apart. There, at one mean-value k-point, away from Γ, VASP relaxed 15 defect structures with PBEsol, and then, with r²SCAN+rVV10, the best at each charge that the defect held. A relaxation stops, often at its first step in the second functional, once it is predicted to gain under 4 meV more in the first or 8 meV in the second, and that gain is counted. One that runs out of steps may have up to 50 meV left. The size correction (after Kumagai and Oba) uses a static permittivity of 8.7 to 17.3 by axis.", "An electron that might trap itself beside it wasn't sought. Only the nearest neighbours are listed, so longer bonds may be left out. In such a compound of Bi, HSE06's gap may be too wide as well as too narrow, and the levels' depths err with it. The edges' error also passes into the formation energies of charged states, and of those with a shallow or localised carrier.", "The remaining notes are on the crystal's structure and ground state.", "Without spin–orbit coupling, the gap in r²SCAN+rVV10 of a compound of Pb, Bi or Po can be far wider than the real one, as it is in PbTe and Bi₂Te₃.", "With spin–orbit coupling a gap in r²SCAN+rVV10 is usually too narrow, so it needn't be nearer the real one than the gap without."], "caution": "Some of these results are doubtful; see the notes after them.", "structure": {"origin_choice": 2, "cell": {"a": 7.793, "c": 12.445}, "sites": [["Bi", "4e", 0.25, 0.25, 0.1235], ["Al", "4c", 0.25, 0.75, 0.75], ["Al", "4d", 0.25, 0.75, 0], ["Se", "16k", 0.0785, 0.5893, 0.1253]], "relaxed_in": "r²SCAN+rVV10", "starting_structure": "a calculated one from the Materials Project"}, "values": {"host_band_gap_eV": 3.02, "stable_charges": null, "transition_levels": [{"charges": "+1/0", "above_valence_band_eV": null, "below_conduction_band_eV": null}], "formation_energy_with_fermi_level_at_valence_band_top_eV": {"+1": null, "0": 0.07}, "formation_energy_with_fermi_level_in_mid_gap_eV": 0.07, "growth_for_these_energies": {"favours_the_defect": "most", "chemical_potentials_from_elements_at_0_K_eV": {"S": -1.08, "Se": -0.73}, "in_equilibrium_with": ["elemental Bi", "solid Bi₂Se₃ from the Materials Project", "solid Al₂S₃ from the Materials Project"]}, "unpaired_electrons": {"+1": 1, "0": 0}}, "ground_state": {"method": "r²SCAN+rVV10", "program": "our DFT code", "energy_above_hull_meV_per_atom": 0, "magnetic_order": "none"}, "notes_on_the_results": {"notes": ["Aligned by the mean electrostatic potential, HSE06's valence-band top lies 0.23 eV below r²SCAN+rVV10's, and its conduction-band bottom 0.13 eV above r²SCAN+rVV10's, whose gap is 2.66 eV with the supercell's settings. These values leave out spin–orbit coupling, which narrows the ground state's gap by 0.87 eV. Unless it is said below, a deep level stays put while those edges move, so its depth changes by that edge's shift.", "At a charge of 0, it has 2 Al at 2.26 Å, where Se had 2 Al at 2.40 Å. At a charge of +1 the defect has the localised hole. It is shared by two Bi that were already bonded, and hold 26% and 17% of its orbital. Their bond lengthens from 3.15 to 3.23 Å. The first Bi's 4 bonds to Se, of 2.96 Å, shorten by 0.03 Å.", "The following capture's numbers are only for information, and aren't settled, since the energy of one of its two charges isn't. At a charge of +1 the defect can capture an electron from the conduction-band bottom, which frees 2.73 eV. The atoms then move, by 9.1 amu^½ Å in mass-weighted distance, and give 0.51 eV to phonons, so the emission peaks at 2.22 eV. Of that relaxation, 0.11 eV is the correction for the cell's size, mostly for the ions' polarisation beyond it. The motion and its forces are only those within the cell. By the forces that set off that motion, the phonons' mean energy is 16 meV, and so the Huang–Rhys factor is 32. That makes the band 0.21 eV wide at half its height in the cold, and 0.39 eV at 300 K. The two states' parabolas cross 2.4 eV up, which is the classical barrier to capture without light. Any error in HSE06's gap passes into these energies.", "At a charge of +2 at least one starting structure didn't settle, or rearranged the whole cell, and is left out.", "These further numbers aren't settled. A state at a charge of +2 isn't counted, since this method can't put a further, loosely held hole on the same footing as the trapped first one. If it is counted, then by r²SCAN+rVV10's own states, at +2, +1 and 0, without the trapped one, (+2/0) lies 0.42 eV above the valence-band top.", "The charge +1 may not be stable, since r²SCAN's own state with two holes binds each more deeply, so its energy and levels aren't settled.", "These numbers aren't settled, and are only for information. The charges that came out stable are +1 and 0. With the Fermi level at the valence-band top, the formation energy came out at −0.21 eV at a charge of +1. A localised carrier's energy is from an orbital of the distorted cell without it, and moves with its band edge from r²SCAN to HSE06. Counted from the valence-band top, the runs put the level (+1/0) at 0.29 eV.", "The remaining notes are on the crystal's structure and ground state.", "The ground state's band edges weren't searched for again with spin–orbit coupling, so its gap with that may be too wide."]}, "run_times": {"this_property": ["Our DFT code, r²SCAN single point (28 atoms, 18 k-points): 23 s on 4 vCPUs (AMD EPYC).", "Our DFT code, r²SCAN single point (28 atoms, 75 k-points): 14 s on 16 vCPUs (AMD EPYC).", "Our DFT code, r²SCAN single point with band energies, 6 runs (28 atoms, 18 k-points): from 11 s (bands at 8 k-points) to 19 s (bands at 30 k-points) on 16 vCPUs (AMD EPYC), summing to 1.7 min.", "Our DFT code, r²SCAN single point with band energies (28 atoms, 32 k-points, bands at 4 k-points): 33 s on 4 vCPUs (AMD EPYC).", "Our DFT code, HSE06 single point with band energies (28 atoms, 18 k-points, bands at 5 k-points): 3.6 min on 32 vCPUs (AMD EPYC).", "Our DFT code, r²SCAN DFPT Γ-point phonons, permittivity and Born charges with their ground state (28 atoms, 36 k-points, further k-points of its own for the field's response): 2.7 min on 16 vCPUs (AMD EPYC).", "pydefect, finite-size charge corrections, 40 runs: 2 to 9 s each on 4 vCPUs, summing to 2.8 min.", "Its runs, timed or not, include those on the perfect crystal, and any on an element, but not those behind its hull of competing phases."]}}